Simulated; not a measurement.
{"formula": "Rb2NpF6", "space_group": "Cmcm", "property": "effective masses", "method": {"name": "r²SCAN without spin–orbit coupling or phonons, as the bare bands' conductivity masses, averaged over each edge's carriers at 300 K", "program": "The DFT code and BoltzTraP2 26.3.1"}, "notes": ["A carrier's mass is the harmonic mean over directions.", "The distance to the next band is the least at one k-point, among the states within 0.1 eV of the edge.", "The moments are held in their order, which a real crystal may have lost at 300 K. Another order, even of nearly the same energy, can halve or double a heavy mass.", "Values are capped at 50 mₑ. A heavier mass is only rough, and the interpolation's noise can make it far too light.", "In reality an actinide's 5f bands are much changed by spin–orbit coupling and by correlation, which are left out, so the figures for any edge that is made of them are only a rough guide.", "Coordinates of k are in the reciprocal axes of the conventional cell.", "The remaining notes are on the crystal's structure and ground state.", "A partly filled 5f shell has several states in r²SCAN, and a calculation can end in one that is up to 0.1 eV per atom above the lowest, with another gap and another ranking of the magnetic orders.", "The ground state's moments on neptunium are the spins alone, without the orbital moments that spin–orbit coupling brings. The real moments on neptunium, and their order, may be quite different, or they may vanish.", "r²SCAN puts the filled 5f levels of neptunium too high and the empty ones too low, so the real gap may be much wider than r²SCAN's, as it was by 1.5 to 2 eV in our tests of three dioxides.", "With spin–orbit coupling a gap in r²SCAN is usually too narrow, so it needn't be nearer the real one than the gap without.", "r²SCAN can choose the wrong magnetic order, or give one to a crystal that really has none."], "caution": "Some of these results are doubtful; see the notes after them.", "structure": {"cell": {"a": 6.933, "b": 12.026, "c": 7.535}, "sites": [["Rb", "8f", 0, 0.1577, 0.0004], ["Np", "4c", 0, 0.4542, 0.25], ["F", "8f", 0, 0.3973, 0.5467], ["F", "8g", 0.1918, 0.3034, 0.25], ["F", "8g", 0.2016, 0.0129, 0.25]], "relaxed_in": "r²SCAN", "starting_structure": "a guess, made by putting other elements into another crystal's structure, and relaxing or resizing it with learned potentials"}, "values": {"electron_mass_mₑ": "over 50", "electron_masses_by_direction_mₑ": {"along a": "over 50", "along b": "over 50", "along c": "over 50"}, "electron_density_of_states_mass_mₑ": 30, "effective_density_of_conduction_states_at_300_K_per_cm3": 4.1e+21, "conduction_bottom_at": "zone-boundary point k = (0.5, 0.5, 0)", "distance_to_the_next_conduction_band_of_its_spin_eV": 0.07, "hole_mass_mₑ": "over 50", "hole_masses_by_direction_mₑ": {"along c": 30, "along a": "over 50", "along b": "over 50"}, "hole_density_of_states_mass_mₑ": 25, "effective_density_of_valence_states_at_300_K_per_cm3": 3.2e+21, "valence_top_at": "zone-boundary point k = (0.5, 0.5, 0)", "distance_to_the_next_valence_band_of_its_spin_eV": 0.19}, "ground_state": {"method": "r²SCAN", "program": "dft", "energy_above_hull_meV_per_atom": 0, "magnetic_order": "antiferromagnetic"}, "notes_on_the_results": {"notes": ["Electrons, whose edge lies at the zone-boundary point k = (0.5, 0.5, 0): 73 mₑ along a, 1400 along b and 3200 along c, with a harmonic mean of 200. Their density-of-states mass, with all bands and valleys, is 30.0 mₑ. At the edge's own wavevector, the next band of its spin lies 0.14 eV higher. Among the states within 0.1 eV of the edge, that vertical distance falls to about 0.07 eV.", "Holes, whose edge lies at the zone-boundary point k = (0.5, 0.5, 0): 30.4 mₑ along c, 370 along a and 500 along b, with a harmonic mean of 80. Their density-of-states mass, with all bands and valleys, is 25.4 mₑ. At the edge's own wavevector, the next band of its spin lies 0.25 eV lower. Among the states within 0.1 eV of the edge, that vertical distance falls to about 0.19 eV.", "The gap of these bands, 1.61 eV, is well under HSE06's, 3.97, so their edges may be other states than the real ones, or have other shapes."], "on_the_method": {"known_error": "We have no test on magnets or on bands as narrow as its electrons' and holes', whose masses depend strongly on the functional, and whose real carriers often hop as small polarons."}}, "run_times": {"this_property": ["r²SCAN single point with band energies, 5 runs (18 atoms, 135 k-points, spin-polarised): from 40 s (bands at 1 k-point) to 3.4 min (bands at 320 k-points) on 16 vCPUs, summing to 8.1 min.", "BoltzTraP2, band interpolation and Boltzmann transport (18 atoms, 12 bands, 39 irreducible k-points): 5 s on 4 vCPUs (Intel Xeon).", "Together these used 2.2 vCPU-hours."]}}